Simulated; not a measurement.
{"formula": "V4Cr2Al3C3", "space_group": "C2/c", "property": "magnetic moments under pressure", "method": {"name": "r²SCAN, from cells of slightly less and more volume with the shape and atoms relaxed, at 0 K", "program": "dft", "known_error": "In our tests of r²SCAN on three strongly magnetic metals, the net moment's fall with pressure was within 12% of the measured one in two of them, but three times too small in YFe₂, and in 29 crystals whose d ln m/d ln V was 1 or more, another meta-GGA found no magnetic order in half, and typically differed by a factor of two in the rest."}, "notes": ["The remaining notes are on the crystal's structure and ground state.", "r²SCAN puts the magnetic metals Cr, Fe and Co too low in energy beside many of their compounds, so one that has been made can seem unstable, most of all where that element is among its competing phases.", "r²SCAN can give a metal moments that are too large, or that the real one lacks, and can choose the wrong order."], "values": {"log_moment_slope_with_log_volume": 3.48, "hydrostatic_bulk_modulus_GPa": 164}, "structure": {"cell": {"a": 8.657, "b": 4.993, "c": 13.28, "beta": 102.57}, "sites": [["V", "8f", 0.1119, 0.0851, 0.0856], ["V", "8f", 0.2219, 0.0829, 0.4143], ["Cr", "8f", 0.0539, 0.4171, 0.9147], ["Al", "4e", 0, 0.9085, 0.25], ["Al", "8f", 0.1619, 0.4221, 0.25], ["C", "4c", 0.25, 0.25, 0], ["C", "8f", 0.0836, 0.2493, 0.5001]], "relaxed_in": "r²SCAN", "starting_structure": "a calculated one from the Open Quantum Materials Database"}, "ground_state": {"method": "r²SCAN", "program": "dft", "energy_above_hull_meV_per_atom": 58, "magnetic_order": "antiferromagnetic"}, "notes_on_the_results": {"notes": ["With 2% less and more volume (steps of 0.02 in ln V), and the shape and atoms relaxed, in the same magnetic order, the pressure changes by +3.44 and −3.13 GPa, which is a bulk modulus of 164 GPa. Each 1% of volume changes a by 0.33%, b by 0.33% and c by 0.34%, and the angles too.", "The integral of the spin density's size, which is 0.40 μB per atom, changes by −7.05% when squeezed and by +6.86% when stretched, so d ln m/d ln V is 3.48."]}, "run_times": {"this_property": ["r²SCAN relaxation in a fixed cell, 9 runs (48 atoms, 176 k-points, spin-polarised): from 3.5 min (3 steps) to 9.4 min (4 steps) on 16 vCPUs (Intel Xeon), summing to 52 min."]}}